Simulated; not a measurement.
{"formula": "Ta2Co2InSb", "space_group": "I-42d", "property": "band gap under pressure", "method": {"name": "r²SCAN, from cells of slightly less and more volume with the shape and atoms relaxed, at 0 K", "program": "dft", "known_error": "In our tests of r²SCAN on nine mostly stiff crystals without moments, the gap's dE/d ln V was on average 1.0 eV from the measured one and its dE/dP 7 meV per GPa, though a soft crystal's error per GPa can be many times that."}, "notes": ["The slopes leave out spin–orbit coupling, which can change them.", "The remaining notes are on the crystal's structure and ground state.", "r²SCAN puts the magnetic metals Cr, Fe and Co too low in energy beside many of their compounds, so one that has been made can seem unstable, most of all where that element is among its competing phases.", "In an intermetallic compound, boride, carbide or silicide of a transition metal, the gap in r²SCAN can be too wide as well as too narrow."], "caution": "Some of these results are doubtful; see the notes after them.", "values": {"gap_slope_with_pressure_meV_per_GPa": 3.8, "gap_slope_with_log_volume_eV": -0.67, "least_direct_gap_slope_with_log_volume_eV": -0.67, "hydrostatic_bulk_modulus_GPa": 177}, "structure": {"cell": {"a": 5.913, "c": 11.835}, "sites": [["Ta", "8c", 0, 0, 0.2469], ["Co", "8d", 0.2622, 0.25, 0.125], ["In", "4a", 0, 0, 0], ["Sb", "4b", 0, 0, 0.5]], "relaxed_in": "r²SCAN", "starting_structure": "a calculated one from the Open Quantum Materials Database"}, "ground_state": {"method": "r²SCAN", "program": "dft", "energy_above_hull_meV_per_atom": 17, "band_gap_eV": 1.0, "band_gap_with_spin_orbit_eV": 0.94, "magnetic_order": "none"}, "notes_on_the_results": {"notes": ["With 2% less and more volume (steps of 0.02 in ln V), and the shape and atoms relaxed, the pressure changes by +3.71 and −3.39 GPa, which is a bulk modulus of 177 GPa. Each 1% of volume changes a by 0.33% and c by 0.33%.", "The r²SCAN gap changes by +13 meV when squeezed and by −14 meV when stretched, so dE/d ln V is −0.67 eV and dE/dP is 3.8 meV per GPa.", "The gap stays direct, so the least direct gap has nearly the same slope.", "A slope of under 1 eV in the volume is within the method's error, so even its sign is unsure."]}, "run_times": {"this_property": ["r²SCAN relaxation in a fixed cell, 5 runs (12 atoms, 200 k-points): from 14 s (1 step) to 34 s (3 steps) on 16 vCPUs (Intel Xeon), summing to 1.8 min.", "r²SCAN single point with band energies, 3 runs (12 atoms, bands at 37 k-points): from 32 s (75 k-points) to 39 s (147 k-points) on 4 vCPUs (Intel Xeon), summing to 1.8 min.", "Together these used 36 vCPU-minutes."]}}